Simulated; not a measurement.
{"formula": "Li4TmY3Te8", "space_group": "R-3m", "property": "effective masses", "method": {"name": "r²SCAN+rVV10 without spin–orbit coupling or phonons, as the bare bands' conductivity masses, averaged over each edge's carriers at 300 K", "program": "Our DFT code and BoltzTraP2 26.3.1", "known_error": "We have no test with 4f electrons in the core, and in our tests against HSE06 with spin–orbit coupling, r²SCAN's mean masses were 8% off for the electrons of 12 semiconductors and 13% off for the holes of nine, which were mostly too light."}, "notes": ["A carrier's mass is the harmonic mean over directions.", "The distance to the next band is the least at one k-point, among the states within 0.1 eV of the edge.", "Spin–orbit coupling on its heavy atoms can change the masses markedly.", "Real 4f levels, which are left out, can lie within the gap, and then take the place of a band edge.", "The calculated cell is nearly 4 copies of a smaller one. That folds the bands, so the next band can be the same one, brought from another wavevector.", "The remaining notes are on the crystal's structure and ground state.", "Tm is calculated as trivalent, with its 4f electrons held in the core, so their moment and levels are left out. Its PAW file is pslibrary's, regenerated with an added f projector that was set by agreement with VASP.", "Tm's empty 4f level may really lie below the conduction band, and narrow the gap.", "The gap in r²SCAN+rVV10 is typically 20 to 30% too narrow, by our tests.", "With spin–orbit coupling a gap in r²SCAN+rVV10 is usually too narrow, so it needn't be nearer the real one than the gap without.", "The ground state's values with spin–orbit coupling are our DFT code's without it, plus the changes that VASP finds in r²SCAN, since our DFT code can't add it with our PAW files that hold 4f electrons in the core."], "caution": "The crystal's structure or ground state is in some doubt; see the notes after the results.", "structure": {"cell": {"a": 8.623, "c": 21.05}, "sites": [["Li", "3a", 0, 0, 0], ["Li", "9e", 0.5, 0, 0], ["Tm", "3b", 0, 0, 0.5], ["Y", "9d", 0.5, 0, 0.5], ["Te", "6c", 0, 0, 0.2519], ["Te", "18h", 0.1651, 0.8349, 0.5846]], "relaxed_in": "r²SCAN+rVV10", "starting_structure": "a calculated one from the Alexandria database"}, "values": {"electron_mass_mₑ": 0.45, "electron_masses_by_direction_mₑ": {"in the ab plane": 0.41, "along c": 0.54}, "electron_density_of_states_mass_mₑ": 0.88, "effective_density_of_conduction_states_at_300_K_per_cm3": 2.1e+19, "distance_to_the_next_conduction_band_eV": 0.01, "hole_mass_mₑ": 0.58, "hole_masses_by_direction_mₑ": {"in the ab plane": 0.87, "along c": 0.35}, "hole_density_of_states_mass_mₑ": 1.7, "effective_density_of_valence_states_at_300_K_per_cm3": 5.7e+19, "distance_to_the_next_valence_band_eV": 0.0}, "ground_state": {"method": "r²SCAN+rVV10", "program": "our DFT code", "energy_above_hull_meV_per_atom": 1, "magnetic_order_without_4f_moments": "none"}, "notes_on_the_results": {"notes": ["The remaining notes are on the crystal's structure and ground state.", "The ground state's band edges weren't searched for again with spin–orbit coupling, so its gap with that may be too wide."]}, "run_times": {"this_property": ["Our DFT code, r²SCAN+rVV10 single point with band energies, 6 runs (16 atoms, 3×3×3 k-mesh): from 4 s (bands at 19 k-points) to 36 s (bands at 320 k-points) on 16 vCPUs, summing to 1.9 min.", "Our DFT code, r²SCAN+rVV10 single point with band energies (16 atoms, 3×3×3 k-mesh, bands at 1 k-point): 15 s on 4 vCPUs (Intel Xeon).", "BoltzTraP2, band interpolation and Boltzmann transport (16 atoms, 6 bands, 603 irreducible k-points): 10 s on 4 vCPUs (Intel Xeon).", "Together these used 32 vCPU-minutes."]}}